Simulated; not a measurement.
{"formula": "GdAs", "space_group": "Fm-3m", "property": "relaxed structure and ground state", "method": {"name": "HSEsol", "program": "dft", "in_general": "The crystal is relaxed with density functional theory in a plane-wave PAW code, using HSEsol, a hybrid of PBEsol with a quarter of exact exchange at short range, with spin. DFT starts from a learned potential's guess (PET-MAD or PET-OMat) where that lies near the starting structure, and from the starting structure too where the guess goes far. A few collinear magnetic orders are tried wherever a moment survives, and the relaxation keeps the starting symmetry unless such an order lowers it. All this is at 0 K, for perfectly ordered crystals, without zero-point energy, spin–orbit coupling, a Hubbard U or long-range dispersion forces. Here r²SCAN relaxes each crystal first and searches its magnetic orders. HSEsol then relaxes it again on a coarser k-mesh, and its energy is corrected to the usual mesh by the change that r²SCAN shows between the two. In HSE06, where we tested it, that leaves an error of about 2 meV per atom in an insulator, and up to 20 in a metal. Where both functionals give a crystal no moments and a gap of over 0.15 eV, and r²SCAN shows that the coarser mesh displaces its structure, that is corrected in the same way.", "caveats": ["HSEsol keeps HSE06's screening length, which HSE06's authors chose partly by its agreement with 13 solids' measured band gaps."]}, "notes": ["HSEsol began from r²SCAN's result, and ran on a coarser k-mesh. Its energy is corrected to the usual mesh by the change that r²SCAN shows between the two, which in a metal leaves it uncertain by 5 to 20 meV per atom."], "structure": {"cell": {"a": 5.831}, "sites": [["Gd", "4a", 0, 0, 0], ["As", "4b", 0.5, 0.5, 0.5]], "relaxed_in": "HSEsol", "starting_structure": "a measured one from the Crystallography Open Database", "before_relaxation": {"space_group": "Fm-3m", "cell": {"a": 5.854}, "sites": [["Gd", "4a", 0, 0, 0], ["As", "4b", 0.5, 0.5, 0.5]]}}, "values": {"volume_Å3_per_atom": 24.79, "density_g_per_cm3": 7.78, "formation_energy_eV_per_atom": -1.738, "band_gap_eV": 0.0, "magnetic_order": "antiferromagnetic", "net_spin_moment_μB_per_formula_unit": 0.0, "largest_atomic_spin_moment_μB": 7.04}, "measured": ["Measured at an unlisted temperature: a = 5.854 Å (Wyckoff, Crystal Structures, volume 1, 1963; COD 9008637). The relaxed volume is 1.2% smaller."], "notes_on_the_results": {"notes": ["Relaxed GdAs: space group Fm-3m, 2 atoms in the primitive cell, 24.79 Å³ per atom, 7.78 g/cm³", "Neighbours: Gd has 6 As at 2.92 Å [GdAs₆ octahedron]. As has 6 Gd at 2.92 Å.", "Formation energy: −1.738 eV per atom, from ferromagnetic hcp Gd (space group P6_3/mmc) and black As (space group Cmce; HSEsol puts this form 19 meV per atom lower than grey As).", "Magnetism: antiferromagnetic, with no net moment. Spins are opposed in half of the Gd–Gd pairs at 4.12 Å and in all at 5.83 Å. The spins form alternating (111) layers, 3.4 Å apart. The moments within atomic spheres, whose radii are about 0.4 of each atom's shortest bond and so grow with it, are Gd ±7.04 μB. r²SCAN searched the magnetic orders from four collinear starts, and its best with opposed spins was then relaxed in HSEsol, as were parallel spins. In HSEsol it lies 1.5 meV per Gd below them, give or take 40 on these k-meshes, which is too little to rank them. In r²SCAN itself, the best order with opposed spins lies 4.0 meV per Gd below parallel spins.", "r²SCAN had relaxed the crystal to 25.51 Å³ per atom.", "Band gap (HSEsol): none, as the valence and conduction bands overlap, by at least 0.55 eV. The run keeps the crystal's symmetry, so it would miss a gap that needs orbitals or charges to order."]}, "run_times": {"this_calculation": ["r²SCAN single point, 11 runs (spin-polarised): from 3 s (2 atoms, 6×6×6 k-mesh) to 22 s (4 atoms, 2,048 k-points) on 4 vCPUs (AMD EPYC), summing to 88 s.", "r²SCAN relaxation, 2 runs (2 atoms, spin-polarised): 7 s (12×12×12 k-mesh, 4 steps) and 9 s (16×16×16 k-mesh, 2 steps) on 4 vCPUs (AMD EPYC).", "r²SCAN relaxation (4 atoms, 2,048 k-points, spin-polarised, 4 steps): 22 s on 16 vCPUs (AMD EPYC).", "HSEsol single point, 4 runs (spin-polarised): from 65 s (2 atoms, 10×10×10 k-mesh) to 3.0 min (4 atoms, 500 k-points) on 16 vCPUs (AMD EPYC), summing to 8.1 min.", "PBEsol+U single point, 4 runs (spin-polarised): from 4 s (4 atoms, 36 k-points) to 4 s (2 atoms, 4×4×4 k-mesh) on 4 vCPUs (AMD EPYC), summing to 16 s.", "PBEsol+U search for the lowest filling of the orbitals, 2 runs (spin-polarised, light settings): 3 s (4 atoms, 36 k-points) and 3 s (2 atoms, 4×4×4 k-mesh) on 4 vCPUs (AMD EPYC).", "HSEsol relaxation, 2 runs (spin-polarised, 5 steps): 4.6 min (2 atoms, 10×10×10 k-mesh) and 8.4 min (4 atoms, 500 k-points) on 16 vCPUs (AMD EPYC).", "Together these used 5.9 vCPU-hours."]}}